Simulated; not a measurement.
{"formula": "CrAs", "space_group": "P6_3/mmc", "property": "the elastic constants, and the bulk, shear and Young's moduli", "method": {"name": "small strains, starting from the crystal as relaxed in MS2", "program": "VASP 6.6.1", "run_in": "MS2", "as_run": ["VASP strained the relaxed crystal, in MS2."], "in_general": "The cell is strained slightly along each independent direction, its atoms are relaxed, and the elastic constants are read from the stresses, in the ground state's own method and magnetic order. The moduli are Hill's means for a dense polycrystal at 0 K. They say how a perfect crystal gives at first, and nothing of when it yields or breaks. Our DFT code, VASP or ABINIT gives the forces and stresses, and our own scripts fit the constants to them. Outside our DFT code they also relax the atoms, and they correct VASP's stress for its cutoff."}, "notes": ["VASP strained the relaxed crystal, in MS2."], "values": {"bulk_modulus_in_GPa": null, "shear_modulus_in_GPa": null, "Young's_modulus_in_GPa": null}, "structure": {"cell": {"a": 3.732, "c": 5.382}, "sites": [["Cr", "2a", 0, 0, 0], ["As", "2c", "1/3", "2/3", 0.25]], "relaxed_in": "MS2", "starting_structure": "a measured one from the Crystallography Open Database"}, "notes_on_the_results": {"notes": ["Stiffness: no result. A strained cell's calculation didn't finish."]}, "run_times": {"this_calculation": ["The learned potential PET-OMat, finite-difference Hessian to precondition DFT's relaxation, 4 runs (8 atoms): 8 to 9 s each on 4 vCPUs (AMD EPYC), summing to 33 s.", "VASP, MS2 relaxation in a fixed cell for the elastic constants, 3 runs (8 atoms, 2,574 k-points, spin-polarised): from 76 min (3 steps) to 3.0 h (4 steps) on 32 vCPUs (AMD EPYC), summing to 6.0 h.", "VASP, MS2 relaxation in a fixed cell for the elastic constants, unfinished (8 atoms, 2,574 k-points, spin-polarised): 93 min on 32 vCPUs (AMD EPYC).", "Together these used 243 vCPU-hours."]}}